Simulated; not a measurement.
{"formula": "CoCr2Se4", "space_group": "C2/m", "property": "phonon spectrum", "method": {"name": "harmonic phonons by finite displacements in r²SCAN", "program": "The DFT code for the forces and phonopy 4.13 for the interpolation, with our own scripts for the force constants and sums", "known_error": "In our tests of r²SCAN on magnetic insulators, mostly with a U, the highest optical frequency at Γ, without any longitudinal shift, was typically 1% from the measured one and at worst 35% (17 crystals), and the entropy, which lacks the spins' part, up to 22% too low (4)."}, "notes": ["The force constants are from frozen waves at 14 distinct wavevectors, on a superlattice that is at least 12 Å across.", "The LO–TO splitting is from Born charges and ε∞ found by perturbation theory with PBEsol+U, on the crystal as relaxed in PBEsol+U, with a U of 3.32 eV on Co and 2.8 eV on Cr, so the longitudinal modes and the highest frequency are less sure than the rest.", "The sums over the modes are given whether or not the crystal survives to each temperature, and leave out anharmonicity, thermal expansion and the spins' part.", "An instability between the calculated wavevectors could be missed, as could a weak one to a uniform strain.", "The Debye temperature is that of a Debye spectrum with the same mean frequency, and can lie far from the usual one, which rests on the sound waves.", "The dispersion's lines are in the reciprocal axes of the conventional cell, and run from Γ up to the wave that doubles the primitive cell. A point with * is interpolated, which is least sure for the lowest branches, and can make a real mode imaginary. At ζ = 0 the longitudinal modes have their shift for that direction.", "Wavevectors q are in the reciprocal axes of the conventional cell.", "The remaining notes are on the crystal's structure and ground state.", "A real form can lie above another if it is made at high pressure or temperature. DFT can also misrank two forms, as r²SCAN puts rutile above anatase, and hcp Co above bcc.", "r²SCAN's large moments can open a gap in a chalcogenide or pnictide of Fe, Co or Ni that is really a metal, as FeSe is, though a real gap may also be over twice as wide.", "r²SCAN can choose the wrong magnetic order, or give one to a crystal that really has none."], "caution": "The crystal's structure or ground state is in some doubt; see the notes after the results.", "values": {"has_imaginary_modes": false, "highest_frequency_cm-1": 292, "optical_frequencies_at_gamma_cm-1": [101, 109, 114, 134, 145, 148, 154, 157, 162, 176, 193, 209, 236, 243, 249, 257, 265, 288], "frequencies_at_zone_boundary_cm-1": {"q = (1, 0, 0)": [51, 64, 84, 95, 100, 119, 124, 139, 143, 152, 152, 162, 186, 197, 198, 239, 241, 252, 256, 270, 292], "q = (1, 0, 1/2)": [57, 58, 75, 87, 106, 108, 108, 120, 154, 156, 164, 179, 189, 189, 201, 238, 244, 253, 254, 266, 272], "q = (0, 0, 1/2)": [67, 79, 86, 87, 99, 108, 124, 126, 146, 152, 155, 170, 183, 196, 196, 242, 246, 254, 256, 271, 277], "q = (1/2, 1/2, 0)": [81, 96, 105, 113, 122, 127, 131, 141, 156, 170, 174, 178, 187, 192, 197, 240, 242, 247, 249, 264, 264], "q = (1/2, 1/2, 1/2)": [86, 97, 98, 112, 116, 123, 138, 146, 153, 158, 169, 169, 191, 196, 204, 238, 238, 245, 246, 277, 280]}, "dispersion_cm-1": {"(ζ, 0, 0)": {"ζ = 0": [0, 0, 0, 101, 109, 114, 136, 148, 154, 155, 157, 165, 176, 193, 210, 236, 243, 249, 257, 265, 288], "ζ = 1/4*": [17, 20, 31, 99, 110, 116, 134, 142, 152, 158, 158, 164, 182, 191, 209, 237, 242, 250, 257, 266, 289], "ζ = 1/2": [33, 39, 60, 93, 114, 118, 127, 135, 149, 159, 160, 162, 188, 189, 206, 238, 242, 251, 256, 268, 290], "ζ = 3/4*": [46, 56, 83, 87, 108, 117, 127, 135, 145, 155, 157, 161, 186, 194, 202, 239, 241, 252, 256, 269, 291], "ζ = 1": [51, 64, 84, 95, 100, 119, 124, 139, 143, 152, 152, 162, 186, 197, 198, 239, 241, 252, 256, 270, 292]}, "(0, ζ, 0)": {"ζ = 0": [0, 0, 0, 105, 109, 114, 134, 145, 148, 154, 162, 168, 176, 193, 209, 236, 243, 257, 261, 265, 288], "ζ = 1/4*": [48, 71, 93, 110, 121, 127, 136, 141, 150, 163, 164, 171, 172, 197, 199, 242, 243, 251, 255, 272, 274], "ζ = 1/2": [87, 88, 105, 115, 118, 130, 131, 142, 153, 169, 174, 181, 188, 192, 195, 239, 243, 246, 250, 263, 266], "ζ = 3/4*": [70, 88, 90, 104, 112, 116, 129, 136, 151, 162, 165, 175, 187, 193, 197, 236, 244, 248, 250, 265, 275], "ζ = 1": [51, 64, 84, 95, 100, 119, 124, 139, 143, 152, 152, 162, 186, 197, 198, 239, 241, 252, 256, 270, 292]}, "(0, 0, ζ)": {"ζ = 0": [0, 0, 0, 101, 109, 114, 136, 148, 148, 154, 157, 164, 176, 193, 209, 236, 243, 249, 265, 267, 288], "ζ = 1/8*": [21, 23, 35, 100, 109, 113, 130, 142, 154, 156, 156, 161, 181, 194, 206, 237, 243, 249, 265, 268, 286], "ζ = 1/4*": [41, 45, 67, 97, 106, 107, 123, 137, 152, 152, 156, 167, 188, 196, 197, 239, 244, 248, 265, 270, 282], "ζ = 3/8*": [58, 65, 89, 94, 101, 102, 117, 135, 147, 152, 156, 170, 187, 193, 197, 241, 247, 248, 262, 271, 278], "ζ = 1/2": [67, 79, 86, 87, 99, 108, 124, 126, 146, 152, 155, 170, 183, 196, 196, 242, 246, 254, 256, 271, 277]}}, "density_of_states": {"bin_width_cm-1": 20, "percent_of_modes": [0, 1, 2, 4, 9, 12, 9, 10, 12, 12, 2, 3, 15, 9, 1]}, "mean_frequency_cm-1": 171, "mean_frequency_by_element_cm-1": {"Co": 127, "Cr": 216, "Se": 160}, "debye_temperature_of_the_mean_frequency_K": 328, "widest_gap_cm-1": 25, "branch_groups": [{"branches": 15, "range_cm-1": [0, 210], "kinetic_energy_percent": {"Se": 69, "Co": 20, "Cr": 12}}, {"branches": 6, "range_cm-1": [235, 292], "kinetic_energy_percent": {"Cr": 71, "Se": 29}}], "zero_point_energy_meV_per_atom": 31.8, "vibrational_free_energy_meV_per_atom": {"50 K": 31, "100 K": 28, "200 K": 10, "298 K": -19, "600 K": -150, "1000 K": -383}, "vibrational_entropy_J_per_K_mol_atoms": {"50 K": 2.8, "100 K": 10.3, "200 K": 23.5, "298 K": 32.6, "600 K": 49.4, "1000 K": 62.0}, "isochoric_heat_capacity_J_per_K_mol_atoms": {"50 K": 6.5, "100 K": 15.5, "200 K": 21.8, "298 K": 23.4, "600 K": 24.6, "1000 K": 24.8}, "isochoric_specific_heat_at_298_K_J_per_g_K": 0.342, "mean_on_site_force_constant_N_per_m": {"Co": 62, "Cr": 156, "Se": 132}, "rms_displacement_along_one_axis_at_298_K_Å": {"Co": 0.106, "Cr": 0.081, "Se": 0.081}, "rms_displacement_along_one_axis_at_0_K_Å": {"Co": 0.05, "Cr": 0.043, "Se": 0.04}, "rms_displacement_by_axis_at_298_K_Å": {"Co": {"a": 0.109, "b": 0.117, "c": 0.097}, "Cr": {"a": 0.084, "b": 0.079, "c": 0.08}, "Se": {"a": 0.084, "b": 0.079, "c": 0.077}}}, "structure": {"cell": {"a": 13.138, "b": 3.648, "c": 6.287, "beta": 118.1}, "sites": [["Co", "2a", 0, 0, 0], ["Cr", "4i", 0.2563, 0, 0.2748], ["Se", "4i", 0.1212, 0, 0.4528], ["Se", "4i", 0.3663, 0, 0.0283]], "relaxed_in": "r²SCAN", "starting_structure": "a calculated one from the Materials Project"}, "ground_state": {"method": "r²SCAN", "program": "dft", "energy_above_hull_meV_per_atom": 35, "magnetic_order": "antiferromagnetic"}, "notes_on_the_results": {"notes": ["The optical frequencies at Γ are without the shift of the longitudinal modes, which takes none above the highest.", "The zone's boundary is listed only where a wave doubles the cell. The softest mode there has 70% of its kinetic energy on Se and 30% on Cr, and moves the atoms mostly along b.", "The forces are those of its calculated antiferromagnetic order at 0 K.", "The remaining notes are on the crystal's structure and ground state.", "The crystal lies 35 meV per atom above another structure of this formula, one from our own calculations in space group Fd-3m."]}, "run_times": {"this_property": ["r²SCAN single point, 53 runs (spin-polarised): from 61 s (14 atoms, 192 k-points) to 4.2 min (28 atoms, 96 k-points) on 16 vCPUs (AMD EPYC), summing to 1.7 h.", "r²SCAN single point, 82 runs (spin-polarised): from 2.2 min (28 atoms, 96 k-points) to 9.8 min (56 atoms, 48 k-points) on 16 vCPUs (AMD EPYC), summing to 7.6 h.", "PBEsol+U single point, 12 runs (14 atoms, spin-polarised): from 8 s (25 k-points, light settings) to 38 s (40 k-points) on 4 vCPUs (AMD EPYC), summing to 4.0 min.", "PBEsol+U single point, 2 runs (14 atoms, spin-polarised): 14 s (180 k-points) and 17 s (200 k-points) on 16 vCPUs (AMD EPYC).", "PBEsol+U search for the lowest filling of the orbitals, 2 runs (14 atoms, 15 k-points, spin-polarised, light settings): 13 to 37 s each on 4 vCPUs (AMD EPYC).", "PBEsol+U relaxation (14 atoms, 100 k-points, spin-polarised, 6 steps): 19 s on 16 vCPUs (AMD EPYC).", "PBEsol+U single point with band energies, 2 runs (14 atoms, 180 k-points, spin-polarised): 14 s (bands at 28 k-points) and 24 s (bands at 147 k-points) on 16 vCPUs (AMD EPYC).", "PBEsol+U DFPT permittivity and Born charges with their ground state (14 atoms, 180 k-points, spin-polarised): 54 min on 32 vCPUs (Intel Xeon).", "phonopy, phonon spectrum and thermal properties from given force constants (7 atoms): 4 s on 4 vCPUs (AMD EPYC).", "phonopy, phonon density of states from given force constants (7 atoms): 3 s on 4 vCPUs (AMD EPYC).", "phonopy, phonon dispersion from given force constants (7 atoms): 2 s on 4 vCPUs (AMD EPYC).", "Together these used 178 vCPU-hours."]}}